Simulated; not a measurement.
{"formula": "Y2Pd5Ag", "space_group": "Pbam", "property": "relaxed structure and formation energy", "method": {"name": "r²SCAN", "program": "dft", "known_error": "On alloys and other crystals with few anions or none in our tests, it missed measured formation enthalpies by 0.05 eV per atom and volumes by 1.5% on average. Its competing phases and elements may have used any of our builds. Put on one zero, their energies agreed within 0.13 meV per atom in nine of ten, but about one magnetic run in fifty ended in another state."}, "notes": ["A learned potential took the relaxation's first steps, and DFT finished it. No distortion of lower symmetry was looked for, except any that an order of spins or orbitals brings, so the crystal may be unstable against one.", "The hull is built from a list of measured and predicted phases of these elements, in the same method. Most of those were relaxed by a learned potential and then loosely by DFT, which in a few left the potential's cell as it was.", "In our tests the cohesive energies of 22 transition metals missed by 0.4 eV per atom on average, and a compound carries its elements' errors in proportion.", "The states at the Fermi level are averaged over about 0.1 eV.", "A label such as Pd1 counts that element's sites, in the structure's order.", "The formation energy is relative to hcp Y (ferromagnetic in r²SCAN, unlike the real metal; the moments lower that metal by about 40 meV per Y atom), fcc Pd (ferromagnetic in r²SCAN, unlike the real metal; the moments lower that metal by about 10 meV per Pd atom) and fcc Ag."], "caution": "Some of these results are doubtful; see the notes after them.", "values": {"formation_energy_eV_per_atom": -0.826, "energy_above_hull_meV_per_atom": 0, "cohesive_energy_eV_per_atom": 4.78, "band_gap_eV": 0.0, "states_at_fermi_level_per_eV_per_atom": 0.18, "unenhanced_sommerfeld_coefficient_mJ_per_K2_per_mol_of_atoms": 0.41, "density_g_per_cm3": 9.72, "volume_Å3_per_atom": 17.46, "magnetic_order": "none", "dimensions_of_bonding": 3, "is_polar": false, "nearest_neighbours_Å": {"Pd–Ag": 2.86, "Y–Pd": 2.86, "Pd–Pd": 2.89}, "neighbours": {"Y": "10 Pd at 2.86 to 2.93 Å and 2 Ag at 3.03 Å [cuboctahedron]", "Pd1": "6 Pd (2 at 2.89 and 4 at 2.95 Å), 2 Ag at 2.89 Å and 4 Y at 2.90 Å [cuboctahedron]", "Pd2": "2 Ag at 2.86 Å, 4 Y (2 at 2.86 and 2 at 2.93 Å) and 6 Pd (2 at 2.93, 2 at 2.95 and 2 at 2.96 Å) [cuboctahedron]", "Pd3": "4 Y (2 at 2.88 and 2 at 2.89 Å), 7 Pd (3 at 2.89, 2 at 2.93 and 2 at 2.96 Å) and 1 Ag at 2.90 Å [cuboctahedron]", "Ag": "8 Pd (4 at 2.86, 2 at 2.89 and 2 at 2.90 Å) and 4 Y at 3.03 Å [cuboctahedron]"}, "shortest_distances_of_other_pairs_Å": {"Y–Y": 3.99}, "lowest_mixture_of_other_formulas": [{"formula": "YPd3", "space_group": "Pm-3m", "share_of_atoms": 0.625, "formation_energy_eV_per_atom": -0.883, "structure_is_from": "the Materials Project"}, {"formula": "Y3Pd5", "space_group": "Cmcm", "share_of_atoms": 0.25, "formation_energy_eV_per_atom": -0.93, "structure_is_from": "Alexandria"}, {"formula": "Ag", "share_of_atoms": 0.125}], "energy_above_that_mixture_meV_per_atom": -42}, "structure": {"cell": {"a": 5.787, "b": 11.563, "c": 4.174}, "sites": [["Y", "4g", 0.2268, 0.1314, 0], ["Pd", "2b", 0, 0, 0.5], ["Pd", "4g", 0.2335, 0.3786, 0], ["Pd", "4h", 0.0213, 0.7504, 0.5], ["Ag", "2d", 0, 0.5, 0.5]], "relaxed_in": "r²SCAN", "before_relaxation": {"source": "a guess, made by putting other elements into another crystal's structure, and relaxing or resizing it with learned potentials", "space_group": "Pbam", "cell": {"a": 5.804, "b": 11.594, "c": 4.174}, "sites": [["Y", "4g", 0.2231, 0.1323, 0], ["Pd", "2b", 0, 0, 0.5], ["Pd", "4g", 0.2291, 0.3799, 0], ["Pd", "4h", 0.0273, 0.75, 0.5], ["Ag", "2d", 0, 0.5, 0.5]]}}, "notes_on_the_results": {"notes": ["Learned potentials relaxed some other structures of this formula and put them higher, and DFT didn't calculate them, so one may still be lower. The nearest is in space group I4/mmm, and is estimated to lie about 15 meV per atom higher.", "The relaxed crystal is itself among the listed phases, one built by analogy with a form of Y₂Pd₅Au.", "No lower state came from starting with parallel spins."]}, "run_times": {"relaxation_and_ground_state": ["The learned potential PET-MAD, first guess at the structure, which DFT may not use (16 atoms): 14 s on 4 vCPUs (AMD EPYC).", "r²SCAN single point, 2 runs (16 atoms): 18 s (120 k-points, light settings) and 21 s (32 k-points, spin-polarised) on 4 vCPUs (AMD EPYC).", "r²SCAN single point, 3 runs (16 atoms): from 10 s (288 k-points) to 11 s (120 k-points, spin-polarised, light settings) on 16 vCPUs (AMD EPYC), summing to 31 s.", "r²SCAN relaxation (16 atoms, 140 k-points, 4 steps): 7 s on 16 vCPUs (AMD EPYC).", "r²SCAN single point with band energies (16 atoms, 180 k-points, bands at 156 k-points): 16 s on 16 vCPUs (AMD EPYC).", "Together these used 18 vCPU-minutes."]}}